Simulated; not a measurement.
{"formula": "LiPdGaF6", "space_group": "P-31c", "property": "relaxed structure and formation energy", "method": {"name": "r²SCAN", "program": "dft", "known_error": "On oxides and halides in our tests, it missed measured formation enthalpies by 0.07 eV per atom and volumes by 1% on average. Its competing phases and elements may have used any of our builds. Put on one zero, their energies agreed within 0.13 meV per atom in nine of ten, but about one magnetic run in fifty ended in another state."}, "notes": ["A learned potential took the relaxation's first steps, and DFT finished it. No distortion of lower symmetry was looked for, except any that an order of spins or orbitals brings, so the crystal may be unstable against one.", "The hull is built from a list of measured and predicted phases of these elements, in the same method. Most of those were relaxed by a learned potential and then loosely by DFT, which in a few left the potential's cell as it was.", "In our tests the cohesive energies of 22 transition metals missed by 0.4 eV per atom on average, and a compound carries its elements' errors in proportion.", "The formation energy is relative to bcc Li, fcc Pd (ferromagnetic in r²SCAN, unlike the real metal; the moments lower that metal by about 10 meV per Pd atom), α-Ga and F₂ molecules.", "Our list of phases has no other structure of this formula, so none was compared.", "r²SCAN can choose the wrong magnetic order, or give one to a crystal that really has none."], "caution": "Some of these results are doubtful; see the notes after them.", "structure": {"cell": {"a": 5.056, "c": 9.228}, "sites": [["Li", "2c", "1/3", "2/3", 0.25], ["Pd", "2b", 0, 0, 0], ["Ga", "2d", "2/3", "1/3", 0.25], ["F", "12i", 0.0149, 0.3622, 0.6364]], "relaxed_in": "r²SCAN", "before_relaxation": {"source": "a calculated one from the Materials Project", "space_group": "P-31c", "cell": {"a": 5.164, "c": 9.358}, "sites": [["Li", "2c", "1/3", "2/3", 0.25], ["Pd", "2b", 0, 0, 0], ["Ga", "2d", "2/3", "1/3", 0.25], ["F", "12i", 0.0167, 0.3615, 0.6363]]}}, "values": {"formation_energy_eV_per_atom": -2.484, "energy_above_hull_meV_per_atom": 0, "cohesive_energy_eV_per_atom": 4.02, "band_gap_eV": 2.57, "gap_is_direct": false, "least_direct_gap_eV": 2.59, "density_g_per_cm3": 4.83, "volume_Å3_per_atom": 11.35, "magnetic_order": "antiferromagnetic", "kind_of_order_is_decided_in_this_method": true, "net_moment_μB_per_formula_unit": 0.0, "dimensions_of_bonding": 3, "is_polar": false, "nearest_neighbours_Å": {"Ga–F": 1.89, "Li–F": 1.99, "Pd–F": 2.19}, "neighbours": {"Li": "6 F at 1.99 Å [LiF₆ octahedron, angles 80 to 95°]", "Pd": "6 F at 2.19 Å [PdF₆ octahedron]", "Ga": "6 F at 1.89 Å [GaF₆ octahedron, angles 85 to 92°]", "F": "1 Ga at 1.89 Å, 1 Li at 1.99 Å and 1 Pd at 2.19 Å"}, "shortest_distances_of_other_pairs_Å": {"Li–Ga": 2.92, "Li–Pd": 3.72, "Pd–Ga": 3.72}, "lowest_mixture_of_other_formulas": [{"formula": "LiGaF4", "space_group": "P2_1/c", "share_of_atoms": 0.667, "formation_energy_eV_per_atom": -3.013, "structure_is_by_analogy": true}, {"formula": "PdF2", "space_group": "Pa-3", "share_of_atoms": 0.333, "formation_energy_eV_per_atom": -1.412, "structure_is_from": "the Materials Project"}], "energy_above_that_mixture_meV_per_atom": -5}, "notes_on_the_results": {"notes": ["Through its 6 F, Li shares edges with 3 Ga, and corners with 6 Pd. Through its 6 F, Pd shares corners with 6 Li and 6 Ga. Through its 6 F, Ga shares edges with 3 Li, and corners with 6 Pd.", "The PdF₂ in the mixture lies 2 meV per atom below its usual form, which is in space group P4_2/mnm (COD 2310524).", "The relaxed crystal is itself among the listed phases, one from the Materials Project, and the Materials Project or the COD lists a sample in its space group.", "The band gap is indirect, from M to L. The least direct gap lies at a point near k = (0.42, −0.04, 0.27). Here k is in the reciprocal axes of the conventional cell.", "Without a U, the gap in r²SCAN of a compound with moments on an open d shell can be several times too narrow."]}, "run_times": {"relaxation_and_ground_state": ["r²SCAN single point, 6 runs (18 atoms): from 8 s (48 k-points, spin-polarised) to 16 s (100 k-points, spin-polarised, light settings) on 4 vCPUs (AMD EPYC), summing to 64 s.", "r²SCAN single point, 7 runs (spin-polarised): from 7 s (36 atoms, 24 k-points, light settings) to 23 s (72 atoms, 24 k-points, light settings) on 16 vCPUs (AMD EPYC), summing to 83 s.", "r²SCAN relaxation (18 atoms, 48 k-points, spin-polarised, 5 steps): 7 s on 16 vCPUs (AMD EPYC).", "r²SCAN single point with band energies, 2 runs (18 atoms, 256 k-points, spin-polarised): 17 s (bands at 72 k-points) and 21 s (bands at 84 k-points) on 16 vCPUs (AMD EPYC).", "Together these used 38 vCPU-minutes."]}}